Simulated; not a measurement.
{"formula": "Pd2Se3", "space_group": "Cmcm", "property": "electric field gradients and quadrupole couplings", "method": {"name": "r²SCAN+rVV10", "program": "dft", "known_error": "In our tests on 74 crystals, 83 quadrupole couplings of various elements lay typically 10% from the measured ones, and within 25% four times in five, though small ones can be far off."}, "notes": ["The gradients are for atoms at rest. Vzz is the tensor's principal value of largest size. A site's number counts its element's sites in the structure's order."], "caution": "The crystal's structure or ground state is in some doubt; see the notes after the results.", "structure": {"cell": {"a": 6.091, "b": 12.762, "c": 5.851}, "sites": [["Pd", "8d", 0.25, 0.25, 0], ["Se", "4c", 0, 0.1435, 0.25], ["Se", "8g", 0.1949, 0.4011, 0.25]], "relaxed_in": "r²SCAN+rVV10", "starting_structure": "a calculated one from the Open Quantum Materials Database"}, "values": {"sites": {"Pd": {"Vzz_1e21_V_per_m2": null}, "Se1": {"Vzz_1e21_V_per_m2": -11.3, "asymmetry": 0.38, "Vzz_axis": "along b"}, "Se2": {"Vzz_1e21_V_per_m2": 36.8, "asymmetry": 0.24, "Vzz_axis": "towards a neighbouring Se"}}}, "ground_state": {"method": "r²SCAN+rVV10", "program": "dft", "energy_above_hull_meV_per_atom": 27, "magnetic_order": "none"}, "notes_on_the_results": {"notes": ["In 10²¹ V/m², Vzz comes out as −8.36 (asymmetry 0.55) at Pd. That isn't given as a value, since it's what is left of large parts that cancel, on which our codes have disagreed.", "By Löwdin's projections, Se1's p orbital along the axis of Vzz holds 1.53 electrons, and the two across it 1.42 each on average; Se2's p orbital along the axis of Vzz holds 1.08 electrons, and the two across it 1.54 each on average. These counts move charge from anions to cations, so they compare only between sites with like neighbours, and to about 0.03 electron. In our tests such counts followed large changes of a gradient, but not always those of about 10%.", "The remaining notes are on the crystal's structure and ground state.", "In r²SCAN+rVV10, a gap as narrow as this crystal's is often half the real one, or less."]}, "run_times": {"this_property": ["r²SCAN+rVV10 single point with electric field gradients (10 atoms, 200 k-points): 20 s on 4 vCPUs (AMD EPYC).", "r²SCAN+rVV10 single point (10 atoms, 200 k-points): 27 s on 4 vCPUs (AMD EPYC).", "Together these used 3.1 vCPU-minutes."]}}